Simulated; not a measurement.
{"formula": "Ca3Ag3Zn", "space_group": "C2/m", "property": "relaxed structure and formation energy", "method": {"name": "r²SCAN", "program": "dft", "known_error": "On alloys and other crystals with few anions or none in our tests, it missed measured formation enthalpies by 0.05 eV per atom and volumes by 1.5% on average. Its competing phases and elements may have used any of our builds. Put on one zero, their energies agreed within 0.13 meV per atom in nine of ten, but about one magnetic run in fifty ended in another state."}, "notes": ["A learned potential took the relaxation's first steps, and DFT finished it. No distortion of lower symmetry was looked for, except any that an order of spins or orbitals brings, so the crystal may be unstable against one.", "The hull is built from a list of measured and predicted phases of these elements, in the same method. Most of those were relaxed by a learned potential and then loosely by DFT, which in a few left the potential's cell as it was.", "In our tests the cohesive energies of 22 transition metals missed by 0.4 eV per atom on average, and a compound carries its elements' errors in proportion.", "The states at the Fermi level are averaged over about 0.1 eV.", "A label such as Ca1 counts that element's sites, in the structure's order.", "The formation energy is relative to fcc Ca, fcc Ag and hcp Zn.", "Our list of phases has no other structure of this formula, so none was compared."], "values": {"formation_energy_eV_per_atom": -0.296, "energy_above_hull_meV_per_atom": 9, "cohesive_energy_eV_per_atom": 2.63, "band_gap_eV": 0.0, "states_at_fermi_level_per_eV_per_atom": 0.49, "unenhanced_sommerfeld_coefficient_mJ_per_K2_per_mol_of_atoms": 1.15, "density_g_per_cm3": 4.84, "volume_Å3_per_atom": 24.94, "magnetic_order": "none", "dimensions_of_bonding": 3, "is_polar": false, "nearest_neighbours_Å": {"Ag–Zn": 2.59, "Ag–Ag": 2.79, "Ca–Ag": 3.14}, "neighbours": {"Ca1": "7 Ag at 3.14 to 3.46 Å, 4 Zn (2 at 3.15, 1 at 3.28 and 1 at 3.45 Å) and 4 Ca (1 at 3.75, 1 at 3.86 and 2 at 3.90 Å)", "Ca2": "7 Ag (1 at 3.16, 4 at 3.23 and 2 at 3.27 Å) and 6 Ca at 3.85 to 3.97 Å", "Ca3": "6 Ag at 3.20 to 3.24 Å, 2 Zn at 3.31 Å and 6 Ca at 3.85 to 3.96 Å", "Ag1": "3 Zn (2 at 2.59 and 1 at 2.82 Å), 1 Ag at 2.88 Å and 6 Ca at 3.14 to 3.46 Å", "Ag2": "2 Ag at 2.79 and 2.80 Å (109° apart) and 7 Ca (1 at 3.16, 2 at 3.22 and 4 at 3.23 Å)", "Ag3": "1 Zn at 2.68 Å, 1 Ag at 2.80 Å (Zn–Ag–Ag 113°) and 7 Ca at 3.18 to 3.27 Å", "Zn": "4 Ag (2 at 2.59, 1 at 2.68 and 1 at 2.82 Å) and 6 Ca at 3.15 to 3.45 Å"}, "shortest_distances_of_other_pairs_Å": {"Zn–Zn": 3.82}, "lowest_mixture_of_other_formulas": [{"formula": "CaAg", "space_group": "Pnma", "share_of_atoms": 0.571, "formation_energy_eV_per_atom": -0.308, "structure_is_by_analogy": true}, {"formula": "Ca2Ag3Zn", "space_group": "Cm", "share_of_atoms": 0.286, "formation_energy_eV_per_atom": -0.294, "structure_is_from": "OQMD"}, {"formula": "CaZn2", "space_group": "Imma", "share_of_atoms": 0.143, "formation_energy_eV_per_atom": -0.318, "structure_is_from": "the Materials Project"}], "energy_above_that_mixture_meV_per_atom": 9}, "structure": {"cell": {"a": 11.08, "b": 4.371, "c": 15.289, "beta": 109.4}, "sites": [["Ca", "4i", 0.032, 0, 0.3872], ["Ca", "4i", 0.1049, 0, 0.9214], ["Ca", "4i", 0.2482, 0, 0.2345], ["Ag", "4i", 0.3628, 0, 0.4586], ["Ag", "4i", 0.3901, 0, 0.9218], ["Ag", "4i", 0.4606, 0, 0.7622], ["Zn", "4i", 0.2605, 0, 0.6049]], "relaxed_in": "r²SCAN", "before_relaxation": {"source": "a calculated one from the Alexandria database", "space_group": "C2/m", "cell": {"a": 11.133, "b": 4.442, "c": 15.33, "beta": 109.57}, "sites": [["Ca", "4i", 0.0321, 0, 0.3875], ["Ca", "4i", 0.1045, 0, 0.9218], ["Ca", "4i", 0.2463, 0, 0.234], ["Ag", "4i", 0.3633, 0, 0.4574], ["Ag", "4i", 0.3874, 0, 0.9216], ["Ag", "4i", 0.4648, 0, 0.7629], ["Zn", "4i", 0.2608, 0, 0.6051]]}}, "notes_on_the_results": {"notes": ["The CaAg in the mixture lies 2 meV per atom below a measured form, which is in space group Cmcm (COD 1509163).", "The relaxed crystal is itself among the listed phases, one from Alexandria.", "No lower state came from starting with parallel or opposed spins."]}, "run_times": {"relaxation_and_ground_state": ["The learned potential PET-MAD, first guess at the structure, which DFT may not use (14 atoms): 16 s on 4 vCPUs (AMD EPYC).", "r²SCAN single point (14 atoms, 36 k-points, spin-polarised): 41 s on 4 vCPUs (AMD EPYC).", "r²SCAN single point, 12 runs (14 atoms): from 9 s (120 k-points, light settings) to 31 s (120 k-points, spin-polarised, light settings) on 16 vCPUs (AMD EPYC), summing to 3.8 min.", "r²SCAN relaxation, 2 runs (14 atoms, 4 steps): 19 s (120 k-points) and 29 s (288 k-points) on 16 vCPUs (AMD EPYC).", "r²SCAN single point with band energies (14 atoms, 144 k-points, bands at 215 k-points): 41 s on 16 vCPUs (AMD EPYC).", "Together these used 89 vCPU-minutes."]}}